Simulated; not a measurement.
{"formula": "LaYO2", "space_group": "R-3m", "property": "Seebeck coefficient against doping and temperature", "of": {"carriers": "holes"}, "method": {"name": "Boltzmann equation at a constant relaxation time, on HSE06's bands with spin–orbit coupling, as our own script fitted them to its levels and r²SCAN's", "program": "The DFT code and BoltzTraP2 26.3.1", "known_error": "In our tests on five undoped semimetals at 300 K, it had the wrong sign in two, and missed the measured coefficients by 8 to 79 μV/K, while it gave another, Fe₂VAl, a false gap of about 1 eV. Our only test on a doped crystal whose bands overlap by over 0.1 eV in r²SCAN was Cu₃SbSe₄, which is really a semiconductor, and there it missed measured coefficients by up to 370 μV/K."}, "notes": ["BoltzTraP2 interpolated the bands from 700 k-points that symmetry leaves distinct, and misses further points near the edges by about 4 meV.", "Each mass is that of one parabolic band with as many holes and the same conductivity or Seebeck coefficient. Those are of the holes alone, and count the undoped crystal's own among them.", "The values without an axis are for grains of all orientations side by side.", "While one sign of carrier conducts, the coefficient depends on how the relaxation time changes with energy, and not on its length. The second set of values has scattering in proportion to the density of states, which in doped crystals missed measurements by more, nearly always falling short, and sometimes had the wrong sign. Among undoped semimetals it had the measured sign in CoSi, NbP, NbAs and TaAs, but on r²SCAN's bands not in Fe₂VAl.", "Doping only moves the Fermi level in the static crystal's bands, which is crude at 10²¹ per cm³. Phonon drag and polarons are left out, and whether the crystal can be so doped or so heated isn't calculated."], "caution": "Some of these results are doubtful; see the notes after them.", "structure": {"cell": {"a": 3.857, "c": 19.501}, "sites": [["La", "3a", 0, 0, 0], ["Y", "3b", 0, 0, 0.5], ["O", "6c", 0, 0, 0.3886]], "relaxed_in": "r²SCAN", "starting_structure": "a calculated one from the Alexandria database"}, "values": {"net_doping_per_cm3": [1e+18, 1e+19, 1e+20, 1e+21], "seebeck_coefficient_microvolt_per_K": {"300 K": [-18, -16, 7, 40], "600 K": [-20, -18, 0, 59], "900 K": [-14, -13, -2, 58]}, "seebeck_coefficient_with_scattering_by_density_of_states_microvolt_per_K": {"300 K": [-31, -30, -23, 50], "600 K": [-7, -7, 1, 60], "900 K": [21, 21, 26, 60]}, "seebeck_coefficient_by_axis_microvolt_per_K": {"a": {"300 K": [-18, -15, 9, 41], "600 K": [-15, -14, 4, 61], "900 K": [-8, -7, 4, 62]}, "c": {"300 K": [-24, -23, -8, 19], "600 K": [-59, -58, -45, 22], "900 K": [-76, -75, -68, 3]}}, "conductivity_over_relaxation_time_1e18_per_ohm_m_s": {"300 K": [25, 25, 24, 62], "600 K": [36, 36, 35, 61], "900 K": [47, 47, 47, 64]}, "conductivity_over_relaxation_time_by_axis_1e18_per_ohm_m_s": {"a": {"300 K": [33, 33, 33, 87], "600 K": [48, 48, 48, 86], "900 K": [64, 64, 64, 90]}, "c": {"300 K": [7.9, 7.9, 7.7, 12], "600 K": [11, 11, 10, 11], "900 K": [14, 14, 13, 12]}}, "undoped_seebeck_coefficient_microvolt_per_K": {"300 K": -19, "600 K": -20, "900 K": -15}, "undoped_seebeck_coefficient_with_scattering_by_density_of_states_microvolt_per_K": {"300 K": -31, "600 K": -7, "900 K": 21}, "undoped_seebeck_coefficient_by_axis_microvolt_per_K": {"a": {"300 K": -18, "600 K": -16, "900 K": -8}, "c": {"300 K": -25, "600 K": -59, "900 K": -76}}, "undoped_conductivity_over_relaxation_time_1e18_per_ohm_m_s": {"300 K": 25, "600 K": 36, "900 K": 47}, "undoped_conductivity_over_relaxation_time_by_axis_1e18_per_ohm_m_s": {"a": {"300 K": 33, "600 K": 48, "900 K": 64}, "c": {"300 K": 8.0, "600 K": 11, "900 K": 14}}, "undoped_carriers_of_each_sign_per_cm3": {"300 K": 1e+20, "600 K": 2e+20, "900 K": 3.4e+20}, "fermi_level_below_the_valence_band_top_eV": {"300 K": [0.06, 0.06, 0.08, 0.22], "600 K": [0.06, 0.06, 0.07, 0.22], "900 K": [0.06, 0.07, 0.08, 0.22]}, "conductivity_mass_in_electron_masses": {"300 K": [0.31, 0.31, 0.33, 0.46], "600 K": [0.39, 0.39, 0.4, 0.48], "900 K": [0.45, 0.45, 0.45, 0.51]}, "seebeck_mass_in_electron_masses": {"300 K": [1.3, 1.3, 1.4, 1.4], "600 K": [1.4, 1.4, 1.4, 1.2], "900 K": [1.3, 1.3, 1.3, 1.1]}, "highest_power_factor_over_relaxation_time_1e10_W_per_m_K2_s": {"300 K": 14, "600 K": 21, "900 K": 21}, "doping_at_that_power_factor_per_cm3": {"300 K": 7e+20, "600 K": 9e+20, "900 K": 1e+21}, "seebeck_coefficient_at_that_power_factor_microvolt_per_K": {"300 K": 57, "600 K": 61, "900 K": 58}, "overlap_of_these_bands_eV": 0.13}, "ground_state": {"method": "r²SCAN", "program": "dft", "energy_above_hull_meV_per_atom": 120, "magnetic_order": "none"}, "notes_on_the_results": {"notes": ["The bands are r²SCAN's, corrected by a fit to HSE06's own levels at 84 k-points. Near the edges the fit misses a point that is left out of it by about 8 meV, on average.", "The bands have an overlap of 0.13 eV, against an overlap of 0.17 eV in r²SCAN with spin–orbit coupling. A narrow gap or an overlap can change much with the method, and these results with it. HSE06 places f bands only roughly, so these results would be unreliable if the narrow f bands of La lay near a band edge, which this calculation doesn't tell.", "Within 0.3 eV of their top, the valence bands have maxima at a point near k = (0.35, 0.27, 0.53) (6 valleys). Here k is in the reciprocal axes of the conventional cell. Near the valence band's top the fit misses one of HSE06's own levels by 29 meV, so a valley there may be only the fit's, and the holes' masses and coefficients may be well off. Valleys with a barrier of under 15 meV between them count as one.", "If the real crystal has a gap, even HSE06 may leave it too narrow or closed, since the structure was relaxed without one, which can move the bonds that set it.", "The undoped crystal's own electrons and holes change the coefficient by 10 μV/K or more up to 10²⁰ per cm³ at 300 K, up to 10²¹ at 600 K and up to 10²¹ at 900 K, and the second set's often at heavier doping and lower temperature too. Those values, of which some even have their sign reversed, hang on the overlap, and on giving electrons and holes the same relaxation time.", "The undoped values hang on the overlap, and the coefficient above all on the assumption that electrons and holes have the same relaxation time. At 900 K the two sets disagree even in its sign, so the bands alone don't settle it.", "The highest power factor is sought among the dopings of 10¹⁷ to 10²¹ per cm³ that give the coefficient the carriers' own sign, and leave the Fermi level within 0.5 eV of the overlap. At 900 K it is still rising at one of those limits. At 300, 600 and 900 K its coefficient is under 100 μV/K in size, so the carriers' own conduction of heat would leave a poor thermoelectric.", "The remaining notes are on the crystal's structure and ground state.", "The ground state's bands, in r²SCAN, touch or overlap only slightly, and that functional can close a real gap."]}, "run_times": {"this_property": ["r²SCAN+SOC single point with band energies, 7 runs (4 atoms, 784 k-points): from 7 s (bands at 20 k-points) to 35 s (bands at 172 k-points) on 16 vCPUs (AMD EPYC), summing to 2.4 min.", "Gaussian-process model of a hybrid's correction to the bands, 4 runs: 2 s each on 4 vCPUs (AMD EPYC), summing to 8 s.", "HSE06+SOC single point with band energies, 3 runs (4 atoms, 108 k-points, light settings): from 3.3 min (bands at 20 k-points) to 6.0 min (bands at 28 k-points) on 16 vCPUs (AMD EPYC), summing to 15 min.", "BoltzTraP2, band interpolation and Boltzmann transport (4 atoms, 2 bands, 700 irreducible k-points): 37 s on 4 vCPUs (AMD EPYC).", "BoltzTraP2, band interpolation and search for valleys (4 atoms, 2 bands, 700 irreducible k-points): 34 s on 4 vCPUs (AMD EPYC).", "Together these used 4.7 vCPU-hours."]}}